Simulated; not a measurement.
{"formula": "In3S4", "space_group": "Fd-3m", "property": "core-level shift in X-ray photoemission", "of": {"line": "S 2p", "reference": "2H-TaS₂, in space group 194"}, "method": {"name": "r²SCAN without spin–orbit coupling, with a core electron lifted to the Fermi level on one atom in a supercell of 56 atoms, and the valence electrons relaxed (ΔSCF). Our own script subtracts the reference crystal's result", "program": "VASP 6.6.1", "known_error": "In our tests on 43 lines of metals it missed the measured shifts by 0.3 eV on average, and Pd's and Pt's in intermetallics were about 0.6 too high."}, "notes": ["A positive shift is a higher binding energy than the reference's. The initial-state part is from the level's depth in the ground state, and the screening part is positive where the hole is screened less well than in the reference. Satellites, vibrations and surfaces are left out.", "The level's depth is from the crystal's own cell, and the screening part from two runs of the supercell with the same settings, with the hole and without. There the hole's atom is a species of its own, and the others may have softer PAW files.", "The reference was calculated at its measured structure.", "The remaining notes are on the crystal's structure and ground state.", "A real form can lie above another if it is made at high pressure or temperature. DFT can also misrank two forms, as r²SCAN puts rutile above anatase, and hcp Co above bcc."], "caution": "The crystal's structure or ground state is in some doubt; see the notes after the results.", "structure": {"origin_choice": 2, "cell": {"a": 11.052}, "sites": [["In", "8a", 0.125, 0.125, 0.125], ["In", "16d", 0.5, 0.5, 0.5], ["S", "32e", 0.2585, 0.2585, 0.2585]], "relaxed_in": "r²SCAN", "starting_structure": "a calculated one from the Materials Project"}, "values": {"binding_energy_from_the_fermi_level_eV": 162.1, "binding_energy_shift_eV": 1.29, "initial_state_part_eV": 1.54, "screening_part_eV": -0.25, "counted_from": "the Fermi level", "reference_counted_from": "the Fermi level"}, "ground_state": {"method": "r²SCAN", "program": "our DFT code", "energy_above_hull_meV_per_atom": 74, "magnetic_order": "none"}, "notes_on_the_results": {"notes": ["The remaining notes are on the crystal's structure and ground state.", "Another structure of this formula, one from Alexandria in space group R-3m, lies 17 meV per atom below the crystal."]}, "run_times": {"this_property": ["VASP, r²SCAN ground state with its core levels, 2 runs: 26 s (6 atoms, 900 k-points) and 3.8 min (14 atoms, 7×7×7 k-mesh) on 16 vCPUs (Intel Xeon).", "VASP, r²SCAN ΔSCF core-level binding energy from a ground state and a core-hole run, 2 runs: 2.2 min (56 atoms, 3×3×3 k-mesh) and 13 min (54 atoms, 48 k-points) on 16 vCPUs.", "Together these used 5.3 vCPU-hours.", "Its runs, timed or not, include those on its reference."]}}